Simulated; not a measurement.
{"formula": "CuScS2", "space_group": "P3m1", "property": "point defect", "of": {"defect": "Zr on Sc's site"}, "method": {"name": "r²SCAN supercell at one k-point, searched from several starting structures in PBEsol, corrected for its size, and set against HSE06's band edges", "program": "VASP 6.6.1, with our DFT code for the band edges and the permittivity, and pydefect 0.10.1 for the correction", "known_error": "Twenty donors' levels were 0.15 eV from measured ones on average, but the seven deeper than 0.1 eV were 0.4 off and the worst 1.4; formation energies were 0.5 eV off for Schottky and Frenkel pairs, nearly all in halides, and a like calculation of neutral oxygen vacancies was 0.8 eV off."}, "notes": ["Charges from +1 to −1 were calculated, in a supercell of 48 atoms whose images lie 9.6 Å apart. There, at one mean-value k-point, away from Γ, VASP relaxed nine defect structures with PBEsol, and then, with r²SCAN, the best at each charge that the defect held. A relaxation stops, often at its first step in the second functional, once it is predicted to gain under 4 meV more in the first or 8 meV in the second, and that gain is counted. One that runs out of steps may have up to 50 meV left. The size correction (after Kumagai and Oba) uses a static permittivity of 12 to 21 by axis.", "Where Zr has a partly filled d or f shell, its levels are less sure, since r²SCAN misplaces such a shell.", "The remaining notes are on the crystal's structure and ground state.", "r²SCAN puts Cu's and Ag's filled d levels too high, so such a compound's gap is typically 0.6 to 1.1 eV too narrow, and can close."], "structure": {"cell": {"a": 3.735, "c": 5.997}, "sites": [["Cu", "1a", 0, 0, 0], ["Sc", "1b", "1/3", "2/3", 0.3989], ["S", "1a", 0, 0, 0.6232], ["S", "1c", "2/3", "1/3", 0.1401]], "relaxed_in": "r²SCAN", "starting_structure": "a measured one from the Crystallography Open Database"}, "values": {"host_band_gap_eV": 1.89, "stable_charges": [1, 0, -1], "transition_levels": [{"charges": "+1/0", "above_valence_band_eV": 1.56, "below_conduction_band_eV": 0.33}, {"charges": "0/-1", "above_valence_band_eV": 1.84, "below_conduction_band_eV": 0.05}], "formation_energy_with_fermi_level_at_valence_band_top_eV": {"+1": -0.5, "0": 1.06, "-1": 2.9}, "formation_energy_with_fermi_level_in_mid_gap_eV": 0.45, "growth_for_these_energies": {"favours_the_defect": "most", "chemical_potentials_from_elements_at_0_K_eV": {"Zr": -3.68, "Sc": -4.05}, "in_equilibrium_with": ["elemental Cu", "solid CuScZrS₄ from Alexandria"]}, "unpaired_electrons": {"+1": 0, "0": 1, "-1": 2}, "capture_of_a_carrier": {"charge_before": 0, "captures": "hole", "zero_phonon_line_eV": 1.56, "relaxation_energy_eV": 0.19, "mean_phonon_energy_meV": 34, "huang_rhys_factor": 5.7, "classical_barrier_to_nonradiative_capture_eV": 2.39, "emission_peak_if_radiative_eV": 1.36, "emission_width_at_300_K_eV": 0.25}}, "ground_state": {"method": "r²SCAN", "program": "our DFT code", "energy_above_hull_meV_per_atom": 0, "magnetic_order": "none"}, "notes_on_the_results": {"notes": ["Aligned by the mean electrostatic potential, HSE06's valence-band top lies 0.55 eV below r²SCAN's, and its conduction-band bottom 0.23 eV above r²SCAN's, whose gap is 1.11 eV with the supercell's settings. Unless it is said below, a deep level stays put while those edges move, so its depth changes by that edge's shift.", "At a charge of +1, it has 6 S at 2.54 to 2.65 Å, where Sc had 6 S at 2.54 to 2.66 Å. At a charge of 0, with one unpaired electron and 51% of the atoms' spin on one Zr, it has 6 S at 2.57 to 2.69 Å, where Sc had 6 S at 2.54 to 2.66 Å. At a charge of −1, with two unpaired electrons and 42% of the atoms' spin on one Zr, it has 6 S at 2.59 to 2.73 Å, where Sc had 6 S at 2.54 to 2.66 Å.", "At a charge of 0 the defect can capture a hole from the valence-band top, which frees 1.56 eV. The atoms then move, by 1.2 amu^½ Å in mass-weighted distance, and give 0.19 eV to phonons, so the emission peaks at 1.36 eV. Of that relaxation, 0.09 eV is the correction for the cell's size, mostly for the ions' polarisation beyond it. The motion and its forces are only those within the cell. By the forces that set off that motion, the phonons' mean energy is 34 meV, and so the Huang–Rhys factor is 5.7. That makes the band 0.19 eV wide at half its height in the cold, and 0.25 eV at 300 K. The two states' parabolas cross 2.4 eV up, which is the classical barrier to capture without light. Any error in HSE06's gap passes into these energies. Stiff modes rule the phonons' mean energy, so the Huang–Rhys factor is a lower bound. In our tests in GaN, this method's emission peaks were 0.15 to 0.9 eV too low.", "With the Fermi level less than 0.50 eV above the valence-band top its energy is below zero, so it would form until it had pushed the Fermi level back.", "The level (0/−1) lies inside r²SCAN's own conduction band, and would leave the gap if it moved with that edge to HSE06's. The level (0/−1) lies so near the conduction-band bottom that the charge −1 may not be stable. Each charge's spin was chosen in PBEsol, at a k-point that splits degenerate levels, so a higher one may be the true one. Only the nearest neighbours are listed, so longer bonds may be left out."]}, "run_times": {"this_property": ["Our DFT code, r²SCAN single point (4 atoms, 144 k-points): 5 s on 4 vCPUs (AMD EPYC).", "Our DFT code, HSE06 single point with band energies (4 atoms, 243 k-points, bands at 2 k-points): 26 s on 16 vCPUs (AMD EPYC).", "Our DFT code, r²SCAN single point with band energies (4 atoms, 288 k-points, bands at 4 k-points): 6 s on 4 vCPUs (AMD EPYC).", "Our DFT code, r²SCAN DFPT Γ-point phonons, permittivity and Born charges with their ground state (4 atoms, 243 k-points, further k-points of its own for the field's response): 38 s on 4 vCPUs (AMD EPYC).", "pydefect, finite-size charge corrections, 14 runs: 2 to 4 s each on 4 vCPUs, summing to 38 s.", "Its runs, timed or not, include those on the perfect crystal, and any on an element, but not those behind its hull of competing phases."]}}